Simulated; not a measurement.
{"material": "BaSn₀.₅Ti₀.₅O₃/PbZr₀.₇₅Sn₀.₂₅O₃ on BaSn₀.₅Ti₀.₅O₃(001)", "family": "junctions of perovskite oxides", "design": {"substrate": "BaSn0.5Ti0.5O3", "face": "001", "first": "BaSn0.5Ti0.5O3", "second": "PbZr0.75Sn0.25O3"}, "junction": "BaSn₀.₅Ti₀.₅O₃/PbZr₀.₇₅Sn₀.₂₅O₃ on BaSn₀.₅Ti₀.₅O₃(001)", "structure": "perovskite", "substrate": "BaSn₀.₅Ti₀.₅O₃", "face": "(001)", "method": {"program": "dft", "version": "0.2.0 for most permittivities and relaxations of superlattices", "settings": "PAW at 520 eV. Each layer is relaxed in r²SCAN as a strained bulk crystal. Its band edges are those of a dielectric-dependent hybrid, which is PBE0 with its share of exact exchange set once to the inverse of the layer's electronic permittivity in r²SCAN. r²SCAN adds the shifts from a finer k-mesh and from spin–orbit coupling. The potentials at the atoms of an r²SCAN superlattice line up the two layers, whose middles are held while the interfaces relax, and the barriers are the mean of its two interfaces'."}, "check_against_measurements": {"summary": "The barrier for holes was compared with five measured junctions (Schafranek et al., 2011; Treske et al., 2015; Baniecki et al., 2017; Kim et al., 2019; Hoffmann et al., 2026), which are too few for a verdict. Two of the five are photoemission values that their authors think 0.3 and 0.4 eV too small, and two more junctions were left out since laboratories disagree. Its mean error was 0.58 eV in a value, more than the measured values' mean size of 0.34 eV, and 0.43 eV in a change between two junctions, which beats predicting no change (0.73 eV) only through one of the five. Two barriers calculated as 1.1 eV were measured as 0.16 and 0.30 eV, and one calculated as −0.54 eV as 0.15 eV. HSE06, which hadn't been chosen beforehand, did better on the same five, with 0.37 eV in a value and 0.16 eV in a change. The barrier for electrons did worse than predicting no change, with a mean error of 1.2 eV on six junctions, whose values were derived from valence offsets and gaps, or from tunnelling fits that their authors call underestimates (Kim et al., 2017 and 2019; Cho et al., 2021). Alloys and the gaps are unchecked.", "properties": {"barrier for holes": {"bar": "missed, with too few cases, an error in a change of 0.43 eV, against a bar of 0.35 and 0.73 for predicting no change, and an error in a value of 0.58 eV, against a bar of 0.17", "least_change_taken_as_resolved": "0.75 eV"}}, "failed": {"barrier for electrons": "an error in a change of 0.83 eV, against a bar of 0.13 and 0.27 for predicting no change"}}, "warnings": "An alloy is one small ordered cell, the interfaces are undoped, and the atoms don't vibrate. Whether a layer could be grown, or would relax its strain, separate or take another structure, is untested. Each bulk layer keeps a centre of inversion, so a ferroelectric is calculated unpolarised. The superlattice's free planes can polarise. In five junctions with a titanate, barring their moves in the plane changed the r²SCAN line-up by up to 0.05 eV. Relaxed in the DFT code's r²SCAN, eleven alloys' lattice constants lay from 0.1% below to 0.8% above the interpolated ones, so an alloy's strains can be out by that much. Two B cations in equal amounts are in rock-salt order, whose gap may be far from a random alloy's. The layers share an AO plane at one interface and a BO₂ plane at the other, and the barriers are the mean of the two. Those planes leave no charge even where the cations' valences differ, so any electron gas is left out.", "definitions": "The barrier for electrons is the second layer's conduction edge less the first's, and that for holes is the first's valence edge less the second's. Of the four methods, the last is the result, and the only one that the check against measurements speaks of. The substrate only sets the lattice in the plane. Strain is positive under tension, against a lattice that in an alloy is interpolated linearly between calculated ones.", "barriers_from_the_first_layer_into_the_second_eV": {"r²SCAN": {"electrons": 0.184, "holes": -0.519}, "HSE06": {"electrons": 0.035, "holes": -0.831}, "dielectric-dependent hybrid": {"electrons": -0.055, "holes": -0.935}, "that hybrid with spin–orbit coupling": {"electrons": -0.371, "holes": -0.921}}, "calculated_alignment": "straddling (type I)", "layers": [{"material": "BaSn₀.₅Ti₀.₅O₃", "is_an_ordered_model_of_an_alloy": true, "strains_along_the_cell_vectors_in_the_plane_percent": [0.0, 0.0], "principal_strains_in_the_plane_percent": [0.0, 0.0], "strain_along_the_growth_percent": -0.02, "mean_bonds_A": {"Sn–O": 2.079, "Ti–O": 1.984}, "mean_B_O_B_angles_degrees": {"in the plane": 180.0, "across the plane": 180.0}, "electronic_permittivity_r2scan": 4.87, "share_of_exact_exchange": 0.205, "orbitals_of_the_edges_r2scan": {"valence": {"O 2p": 1.0}, "conduction": {"O 2p": 0.104, "Ti 3d": 0.849, "Ba 6s": 0.041}}, "gap_eV": {"r²SCAN": 3.412, "HSE06": 4.484, "dielectric-dependent hybrid": 4.805, "that hybrid with spin–orbit coupling": 4.799}, "structure_before_relaxing_A": {"symbols": ["O", "O", "O", "O", "O", "O", "O", "O", "O", "O", "O", "O", "Sn", "Ti", "Ti", "Sn", "Ba", "Ba", "Ba", "Ba"], "cell": [[5.745, 0.0, 0.0], [0.0, 5.745, 0.0], [0.0, 0.0, 8.125]], "positions": [[1.292625, 1.579875, -0.203116], [4.165125, 1.292625, 0.203116], [1.579875, 4.452375, -0.203116], [4.452375, 4.165125, 0.203116], [0.287262, 0.0, 2.03125], [2.585238, 2.8725, 2.03125], [1.292625, 1.579875, 4.265616], [4.165125, 1.292625, 3.859384], [1.579875, 4.452375, 4.265616], [4.452375, 4.165125, 3.859384], [-0.287262, 0.0, 6.09375], [3.159762, 2.8725, 6.09375], [0.0, 0.0, 0.0], [2.8725, 2.8725, 0.0], [0.0, 0.0, 4.0625], [2.8725, 2.8725, 4.0625], [2.8725, 0.0, 2.03125], [0.0, 2.8725, 2.03125], [2.8725, 0.0, 6.09375], [0.0, 2.8725, 6.09375]]}, "structure_after_relaxing_A": {"symbols": ["O", "O", "O", "O", "O", "O", "O", "O", "O", "O", "O", "O", "Sn", "Ti", "Ti", "Sn", "Ba", "Ba", "Ba", "Ba"], "cell": [[5.745, 0.0, 0.0], [0.0, 5.745, 0.0], [-5.4e-05, 0.0, 8.123369]], "positions": [[1.469804, 1.469876, 8.123188], [4.275129, 1.46987, 0.0002], [1.469817, 4.27513, 8.123168], [4.275142, 4.275124, 0.000181], [0.000243, 4.3e-05, 2.078395], [2.87223, 2.872543, 1.983289], [1.402602, 1.40263, 4.061884], [4.342331, 1.402624, 4.061504], [1.402615, 4.342376, 4.061865], [4.342344, 4.34237, 4.061484], [5.744703, -4.3e-05, 6.044973], [2.872716, 2.872457, 6.140079], [0.0, 0.0, 0.0], [2.8725, 2.8725, -0.0], [-2.7e-05, 0.0, 4.061684], [2.872473, 2.8725, 4.061684], [2.872493, 0.0, 2.030831], [-2e-05, 2.8725, 2.030853], [2.872453, -0.0, 6.092537], [-3.4e-05, 2.8725, 6.092515]]}}, {"material": "PbZr₀.₇₅Sn₀.₂₅O₃", "is_an_ordered_model_of_an_alloy": true, "strains_along_the_cell_vectors_in_the_plane_percent": [-1.36, -1.36], "principal_strains_in_the_plane_percent": [-1.36, -1.36], "strain_along_the_growth_percent": 1.27, "mean_bonds_A": {"Zr–O": 2.095, "Sn–O": 2.065}, "mean_B_O_B_angles_degrees": {"in the plane": 156.8, "across the plane": 161.0}, "electronic_permittivity_r2scan": 5.83, "share_of_exact_exchange": 0.172, "orbitals_of_the_edges_r2scan": {"valence": {"O 2p": 0.75, "Pb 6s": 0.24}, "conduction": {"O 2s": 0.196, "O 2p": 0.082, "Zr 5s": 0.01, "Zr 4d": 0.095, "Sn 5s": 0.036, "Pb 6p": 0.575}}, "gap_eV": {"r²SCAN": 3.076, "HSE06": 3.688, "dielectric-dependent hybrid": 3.815, "that hybrid with spin–orbit coupling": 3.507}, "structure_before_relaxing_A": {"symbols": ["O", "O", "O", "O", "O", "O", "O", "O", "O", "O", "O", "O", "Zr", "Zr", "Zr", "Sn", "Pb", "Pb", "Pb", "Pb"], "cell": [[5.745, 0.0, 0.0], [0.0, 5.745, 0.0], [0.0, 0.0, 8.303767]], "positions": [[1.292625, 1.579875, -0.207604], [4.165125, 1.292625, 0.207604], [1.579875, 4.452375, -0.207604], [4.452375, 4.165125, 0.207604], [0.287237, 0.0, 2.075942], [2.585263, 2.8725, 2.075942], [1.292625, 1.579875, 4.359487], [4.165125, 1.292625, 3.94428], [1.579875, 4.452375, 4.359487], [4.452375, 4.165125, 3.94428], [-0.287237, 0.0, 6.227825], [3.159737, 2.8725, 6.227825], [0.0, 0.0, 0.0], [2.8725, 2.8725, 0.0], [0.0, 0.0, 4.151883], [2.8725, 2.8725, 4.151883], [2.8725, 0.0, 2.075942], [0.0, 2.8725, 2.075942], [2.8725, 0.0, 6.227825], [0.0, 2.8725, 6.227825]]}, "structure_after_relaxing_A": {"symbols": ["O", "O", "O", "O", "O", "O", "O", "O", "O", "O", "O", "O", "Zr", "Zr", "Zr", "Sn", "Pb", "Pb", "Pb", "Pb"], "cell": [[5.745, 0.0, 0.0], [0.0, 5.745, 0.0], [-0.001147, -0.002049, 8.340525]], "positions": [[1.144233, 1.724942, 8.109939], [4.018535, 1.14898, 0.236208], [1.725317, 4.593971, 8.104317], [4.59962, 4.018009, 0.230586], [0.342636, 0.041998, 2.084221], [2.524878, 2.923003, 2.097267], [1.265196, 1.62786, 4.425108], [4.109037, 1.262847, 3.920248], [1.634816, 4.480104, 4.420277], [4.478657, 4.115092, 3.915417], [5.401217, -0.044047, 6.256304], [3.218975, 2.819948, 6.243258], [0.0, -0.0, 0.0], [2.8725, 2.8725, 0.0], [-0.000574, -0.001024, 4.170263], [2.871926, 2.871476, 4.170263], [2.865413, -0.095358, 2.105042], [0.002891, 2.784054, 2.098893], [2.878439, 0.09331, 6.235483], [-0.004038, 2.958897, 6.241632]]}}], "superlattice": {"thicknesses_A": {"BaSn₀.₅Ti₀.₅O₃": 22.3, "PbZr₀.₇₅Sn₀.₂₅O₃": 27.1}, "atoms_held": [1, 3, 6, 8, 11, 14, 17, 20, 23, 26, 29, 31, 34, 36, 39, 42, 45, 48, 51, 53, 56, 59, 63, 66, 70, 73, 76, 79, 82, 85, 89, 92, 95, 98, 102, 105, 108, 111, 115, 118], "structure_before_relaxing_A": {"symbols": ["O", "O", "O", "O", "O", "O", "O", "O", "O", "O", "O", "O", "O", "O", "O", "O", "O", "O", "O", "O", "O", "O", "O", "O", "O", "O", "O", "O", "O", "O", "O", "O", "O", "Sn", "Sn", "Sn", "Ti", "Ti", "Ti", "Ti", "Ti", "Sn", "Sn", "Sn", "Ba", "Ba", "Ba", "Ba", "Ba", "Ba", "Ba", "Ba", "Ba", "Ba", "Ba", "O", "O", "O", "O", "O", "O", "O", "O", "O", "O", "O", "O", "O", "O", "O", "O", "O", "O", "O", "O", "O", "O", "O", "O", "O", "O", "O", "O", "O", "O", "O", "O", "O", "O", "O", "O", "O", "O", "O", "Zr", "Zr", "Zr", "Zr", "Zr", "Zr", "Zr", "Zr", "Zr", "Zr", "Sn", "Sn", "Sn", "Pb", "Pb", "Pb", "Pb", "Pb", "Pb", "Pb", "Pb", "Pb", "Pb", "Pb", "Pb", "Pb"], "cell": [[5.745, 0.0, 0.0], [0.0, 5.745, 0.0], [-0.003876, -0.006659, 49.445971]], "positions": [[1.465982, 1.463217, 49.44579], [1.469804, 1.469876, 8.123188], [1.46975, 1.469876, 16.246557], [4.275075, 1.46987, 8.123569], [4.275021, 1.46987, 16.246938], [1.465995, 4.268471, 49.44577], [1.469817, 4.27513, 8.123168], [1.469763, 4.27513, 16.246537], [4.275088, 4.275124, 8.12355], [4.275034, 4.275124, 16.246919], [0.000243, 4.3e-05, 2.078395], [0.000189, 4.3e-05, 10.201764], [0.000135, 4.3e-05, 18.325133], [2.87223, 2.872543, 1.983289], [2.872176, 2.872543, 10.106658], [2.872122, 2.872543, 18.230027], [1.402602, 1.40263, 4.061884], [1.402548, 1.40263, 12.185253], [1.402494, 1.40263, 20.308622], [4.342331, 1.402624, 4.061504], [4.342277, 1.402624, 12.184873], [4.342223, 1.402624, 20.308242], [1.402615, 4.342376, 4.061865], [1.402561, 4.342376, 12.185234], [1.402507, 4.342376, 20.308603], [4.342344, 4.34237, 4.061484], [4.34229, 4.34237, 12.184853], [4.342236, 4.34237, 20.308222], [-0.000297, -4.3e-05, 6.044973], [-0.000351, -4.3e-05, 14.168342], [2.872716, 2.872457, 6.140079], [2.872662, 2.872457, 14.263448], [2.872608, 2.872457, 22.386817], [0.0, 0.0, 0.0], [-5.4e-05, 0.0, 8.123369], [-0.000108, 0.0, 16.246738], [2.872446, 2.8725, 8.123369], [2.872392, 2.8725, 16.246738], [-2.7e-05, 0.0, 4.061684], [-8.1e-05, 0.0, 12.185053], [-0.000135, 0.0, 20.308422], [2.872473, 2.8725, 4.061684], [2.872419, 2.8725, 12.185053], [2.872365, 2.8725, 20.308422], [2.872493, 0.0, 2.030831], [2.872439, 0.0, 10.1542], [2.872385, 0.0, 18.277569], [-2e-05, 2.8725, 2.030853], [-7.4e-05, 2.8725, 10.154222], [-0.000128, 2.8725, 18.277591], [2.872453, 0.0, 6.092537], [2.872399, 0.0, 14.215906], [-3.4e-05, 2.8725, 6.092515], [-8.8e-05, 2.8725, 14.215884], [-0.000142, 2.8725, 22.339253], [1.144945, 1.726479, 24.19381], [1.143798, 1.72443, 32.534335], [1.142651, 1.722381, 40.87486], [4.0181, 1.148468, 24.660604], [4.016953, 1.146419, 33.001129], [4.015806, 1.14437, 41.341654], [4.018535, 1.14898, 0.236208], [1.726029, 4.595508, 24.188188], [1.724882, 4.593459, 32.528713], [1.723735, 4.59141, 40.869238], [4.599185, 4.017497, 24.654982], [4.598038, 4.015448, 32.995507], [4.596891, 4.013399, 41.336032], [4.59962, 4.018009, 0.230586], [0.342201, 0.041486, 26.508617], [0.341054, 0.039437, 34.849142], [0.339907, 0.037388, 43.189667], [2.524443, 2.922491, 26.521663], [2.523296, 2.920442, 34.862188], [2.522149, 2.918393, 43.202713], [1.264761, 1.627348, 28.849504], [1.263614, 1.625299, 37.190029], [1.262467, 1.62325, 45.530554], [4.108602, 1.262335, 28.344644], [4.107455, 1.260286, 36.685169], [4.106308, 1.258237, 45.025694], [1.634381, 4.479592, 28.844673], [1.633234, 4.477543, 37.185198], [1.632087, 4.475494, 45.525723], [4.478222, 4.11458, 28.339813], [4.477075, 4.112531, 36.680338], [4.475928, 4.110482, 45.020863], [5.401929, 5.70249, 22.340175], [5.400782, 5.700441, 30.6807], [5.399635, 5.698392, 39.021225], [5.398488, 5.696343, 47.36175], [3.21854, 2.819436, 30.667654], [3.217393, 2.817387, 39.008179], [3.216246, 2.815338, 47.348704], [-0.000435, -0.000512, 24.424396], [-0.001582, -0.002561, 32.764921], [-0.002729, -0.00461, 41.105446], [2.872065, 2.871988, 24.424396], [2.870918, 2.869939, 32.764921], [2.869771, 2.86789, 41.105446], [2.8725, 2.8725, -0.0], [-0.001009, -0.001536, 28.594659], [-0.002156, -0.003585, 36.935184], [-0.003303, -0.005634, 45.275709], [2.871491, 2.870964, 28.594659], [2.870344, 2.868915, 36.935184], [2.869197, 2.866866, 45.275709], [2.864978, 5.64913, 26.529438], [2.863831, 5.647081, 34.869963], [2.862684, 5.645032, 43.210488], [0.002456, 2.783542, 26.523289], [0.001309, 2.781493, 34.863814], [0.000162, 2.779444, 43.204339], [2.879151, 0.094847, 22.319354], [2.878004, 0.092798, 30.659879], [2.876857, 0.090749, 39.000404], [2.87571, 0.0887, 47.340929], [5.740527, 2.958385, 30.666028], [5.73938, 2.956336, 39.006553], [5.738233, 2.954287, 47.347078]]}, "structure_after_relaxing_A": {"symbols": ["O", "O", "O", "O", "O", "O", "O", "O", "O", "O", "O", "O", "O", "O", "O", "O", "O", "O", "O", "O", "O", "O", "O", "O", "O", "O", "O", "O", "O", "O", "O", "O", "O", "Sn", "Sn", "Sn", "Ti", "Ti", "Ti", "Ti", "Ti", "Sn", "Sn", "Sn", "Ba", "Ba", "Ba", "Ba", "Ba", "Ba", "Ba", "Ba", "Ba", "Ba", "Ba", "O", "O", "O", "O", "O", "O", "O", "O", "O", "O", "O", "O", "O", "O", "O", "O", "O", "O", "O", "O", "O", "O", "O", "O", "O", "O", "O", "O", "O", "O", "O", "O", "O", "O", "O", "O", "O", "O", "O", "Zr", "Zr", "Zr", "Zr", "Zr", "Zr", "Zr", "Zr", "Zr", "Zr", "Sn", "Sn", "Sn", "Pb", "Pb", "Pb", "Pb", "Pb", "Pb", "Pb", "Pb", "Pb", "Pb", "Pb", "Pb", "Pb"], "cell": [[5.745, 0.0, 0.0], [0.0, 5.745, 0.0], [-0.003876, -0.006659, 49.445971]], "positions": [[1.294153, 1.542572, 49.31281], [1.469804, 1.469876, 8.123188], [1.468236, 1.471379, 16.238753], [4.275075, 1.46987, 8.123569], [4.273656, 1.469196, 16.249914], [1.528711, 4.438281, 49.312469], [1.469817, 4.27513, 8.123168], [1.470588, 4.274704, 16.233243], [4.275088, 4.275124, 8.12355], [4.275153, 4.272984, 16.245308], [0.053346, 0.004602, 2.095208], [0.000189, 4.3e-05, 10.201764], [0.016552, -0.011867, 18.312159], [2.809133, 2.878763, 2.040249], [2.872176, 2.872543, 10.106658], [2.851197, 2.878211, 18.221921], [1.407394, 1.392207, 4.100825], [1.402548, 1.40263, 12.185253], [1.405833, 1.386614, 20.308923], [4.345891, 1.410017, 4.060505], [4.342277, 1.402624, 12.184873], [4.351509, 1.410718, 20.250914], [1.388584, 4.334111, 4.100631], [1.402561, 4.342376, 12.185234], [1.385609, 4.330237, 20.332675], [4.331502, 4.349489, 4.060527], [4.34229, 4.34237, 12.184853], [4.323237, 4.355068, 20.285298], [-0.012118, 3.3e-05, 6.056812], [-0.000351, -4.3e-05, 14.168342], [2.879065, 2.873143, 6.154191], [2.872662, 2.872457, 14.263448], [2.941167, 2.758625, 22.336872], [-0.010088, 0.014113, -0.033795], [-5.4e-05, 0.0, 8.123369], [-6.4e-05, -0.000342, 16.240626], [2.872446, 2.8725, 8.123369], [2.866933, 2.874012, 16.237146], [0.010604, -0.002946, 4.065243], [-8.1e-05, 0.0, 12.185053], [0.01315, 0.008398, 20.298038], [2.867973, 2.871577, 4.089641], [2.872419, 2.8725, 12.185053], [2.87643, 2.877133, 20.290163], [2.873685, -0.004807, 2.076243], [2.872439, 0.0, 10.1542], [2.876581, 0.00063, 18.271709], [-0.009383, 2.862533, 2.074966], [-7.4e-05, 2.8725, 10.154222], [-0.004021, 2.874461, 18.256536], [2.874551, -0.001236, 6.105236], [2.872399, -0.0, 14.215906], [-0.003251, 2.870478, 6.105182], [-8.8e-05, 2.8725, 14.215884], [0.021866, 2.896604, 22.273548], [1.140245, 1.723732, 24.433189], [1.143798, 1.72443, 32.534335], [1.15027, 1.715612, 40.874075], [4.027666, 1.134525, 24.495715], [4.016953, 1.146419, 33.001129], [4.012289, 1.138987, 41.320493], [4.177445, 1.295231, 0.054904], [1.745879, 4.59538, 24.204807], [1.724882, 4.593459, 32.528713], [1.71837, 4.583986, 40.86631], [4.601729, 4.011093, 24.554807], [4.598038, 4.015448, 32.995507], [4.601463, 4.009465, 41.313197], [4.446266, 4.190998, 0.052274], [0.301983, -0.173601, 26.507672], [0.341054, 0.039437, 34.849142], [0.312147, 0.017485, 43.180675], [2.599884, 3.048405, 26.539705], [2.523296, 2.920442, 34.862188], [2.553392, 2.910813, 43.186299], [1.269711, 1.639007, 28.784785], [1.263614, 1.625299, 37.190029], [1.204556, 1.675577, 45.44966], [4.11042, 1.269392, 28.365613], [4.107455, 1.260286, 36.685169], [4.033223, 1.1778, 45.078924], [1.653143, 4.505381, 28.847851], [1.633234, 4.477543, 37.185198], [1.675843, 4.517085, 45.451843], [4.493604, 4.114093, 28.413452], [4.477075, 4.112531, 36.680338], [4.544537, 4.035505, 45.077605], [5.607194, 5.764366, 22.28045], [5.421682, 5.684928, 30.682131], [5.399635, 5.698392, 39.021225], [5.459413, 5.660274, 47.338737], [3.212336, 2.837629, 30.676459], [3.217393, 2.817387, 39.008179], [3.158644, 2.765723, 47.286247], [0.031501, -0.00185, 24.413633], [-0.001582, -0.002561, 32.764921], [-0.006663, -0.001115, 41.094223], [2.864315, 2.855541, 24.44777], [2.870918, 2.869939, 32.764921], [2.878526, 2.869075, 41.087427], [2.869134, 2.892346, -0.069379], [-0.017166, 0.030167, 28.597495], [-0.002156, -0.003585, 36.935184], [0.022632, 0.005009, 45.263716], [2.880657, 2.878489, 28.612954], [2.870344, 2.868915, 36.935184], [2.861079, 2.868784, 45.240747], [2.806127, 5.603085, 26.512111], [2.863831, 5.647081, 34.869963], [2.852091, 5.654479, 43.199288], [0.013385, 2.945168, 26.516816], [0.001309, 2.781493, 34.863814], [0.022446, 2.805671, 43.197973], [3.009118, 0.071327, 22.263784], [2.867183, 0.068173, 30.65468], [2.876857, 0.090749, 39.000404], [2.953359, 0.16741, 47.338597], [5.72567, 2.991213, 30.658777], [5.73938, 2.956336, 39.006553], [5.67737, 3.033057, 47.334365]]}}, "run_times": ["r²SCAN relaxation of a strained layer in the DFT code, 4 runs (20 atoms): 23 to 125 s each on 16 vCPUs (AMD EPYC, Intel Xeon).", "r²SCAN bands and permittivity of a strained layer in the DFT code, 2 runs (20 atoms): 128 to 164 s each on 16 vCPUs (AMD EPYC, Intel Xeon).", "r²SCAN, HSE06, dielectric-dependent hybrid and spin–orbit levels of a strained layer in the DFT code, 2 runs (20 atoms): 307 to 422 s each on 16 vCPUs (Intel Xeon).", "r²SCAN relaxation of the superlattice (120 atoms): 418 s on 16 vCPUs (Intel Xeon)."]}